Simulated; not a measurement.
{"material": "amorphous SiO₂/largely crystalline HfO₂ with an oxide layer of 50% Ca and 50% Ga", "family": "dipole layers between amorphous silica and largely crystalline hafnia", "design": {"dopant": "Ca", "codopant": "Ga", "share": 50}, "added_cations_1e14_per_cm2": {"Ca": 3.63, "Ga": 3.63}, "method": "Learned potentials made this structure. NEP89 quenched the two films, and PET-MAD relaxed them, and then, with every mass set to 25 u, melted the middle of the stack at 5000 K, held it at 3200 K for 4.5 ps, cooled it to 1400 K in 9 ps and then to 100 K, and relaxed it. r²SCAN in our DFT code at 500 eV (PAW, Γ point, dipole correction) then relaxed it for up to 12 steps, towards 0.12 eV/Å. Atoms tagged 0 stayed where the potentials put them, and those tagged 2 moved as one body. The undoped stacks' and crystalline oxides' values were calculated beforehand in our DFT code, with the same PAW files. A threshold shift is the vacuum step of a blank, which is the same stack with a layer of HfO₂, less this stack's.", "check_against_measurements": {"summary": "This method missed its check against measured shifts twice. At first, against the stack with no layer, only three of La, Al, Y, Mg and Sc had the right sign, where four were asked. The blank was brought in after that, and Ti, Ta, Sr and three lanthanides were tried, the last with Y standing in for them in the melt. Differences between layers were then 0.32 V off (root mean square), where 0.25 was allowed and predicting no change gives 0.44. Against the blank, ten of the 11 shifts were too negative, and two of the three measured as positive weren't reproduced. The most negative shift was about twice the largest reported for it, and for the four new elements with negative measured shifts, differences were no better than predicting none. So the check supports a large change's direction, and not its size. Most measured doses are unknown, and two values are inferred from abstracts. The other elements, and the gap, thickness and energy, are unchecked.", "properties": {"threshold shift": {"bar": "missed, with differences between layers 0.32 V off, where 0.25 was allowed and predicting no change gives 0.44, and two of three measured positive shifts not reproduced", "least_change_taken_as_resolved": "0.75 V"}}}, "limits": "There is no silicon channel, gate metal or fixed charge, and the layer was put at the interface by hand. The potentials have no explicit long-range electrostatics. PET-MAD's energies favour large dipoles more than r²SCAN's do, so it probably exaggerates differences between layers. The slab's free faces can set its gap. The melt's height is fixed by an assumed volume for each oxide, which the added thickness mostly repeats.", "zero_of_the_shifts": "The blank only adds HfO₂ to HfO₂, which should shift nothing, yet its vacuum step lies 0.26 ± 0.05 V from that of the stack with no layer, for an unknown cause. So the zero of these shifts is unsure by about that much, and those from the blank were mostly more negative than the measured ones.", "cells": 127, "threshold_shift_V": {"mean": -0.454, "standard_error": 0.081}, "added_thickness_angstrom": {"mean": 1.997, "standard_error": 0.024}, "slab_gap_r2SCAN_plus_HSE06_opening_eV": {"mean": 4.851, "standard_error": 0.044}, "energy_per_cation_from_crystalline_oxide_eV": {"mean": -0.291, "standard_error": 0.029}, "single_cells_shifts_V": [0.9, -1.69, -1.9, -0.32, -1.17, 0.8, -0.64, -1.2, -1.08, -0.73, -1.16, -2.42, -0.41, -0.46, 0.08, 0.35, -1.27, 0.13, -0.37, -0.31, 0.36, -1.12, -1.44, 0.78, -0.04, -1.78, -1.04, 1.07, 0.81, 1.04, -1.41, -1.03, 0.21, 0.79, 0.05, -1.0, 1.03, -1.97, -0.03, -0.17, -0.09, 0.29, -0.02, -1.26, -1.22, -0.06, -0.4, 0.48, -1.15, -1.02, -1.25, -0.6, -0.29, 0.49, -1.58, -1.78, -3.33, -0.18, -0.84, -1.16, -0.48, -0.96, -0.28, 0.34, 0.68, -0.81, 0.63, -2.09, 0.1, -1.62, 1.83, 0.38, -0.19, -0.57, -1.77, -0.88, -0.84, -0.64, -0.12, 0.29, 0.99, -1.13, -1.92, -1.22, -0.72, -1.94, 1.35, -0.97, 0.93, -2.14, -0.68, 0.07, 0.15, -0.49, 0.61, -0.49, 0.43, -0.87, -1.69, -1.15, -0.32, 0.37, -0.98, 0.28, -0.6, -1.61, 0.43, 0.79, -1.05, -0.95, -0.86, -0.19, 0.52, -0.59, -0.35, 0.31, -0.32, 0.33, -0.87, 0.19, 0.68, 0.59, -2.08, -0.54, 0.04, 0.25, -0.48], "report": "Means over 127 cells, each ± its standard error. Learned potentials melted, quenched and relaxed them, and r²SCAN relaxed their middles further.\nLeft out: 1 because an atom of the melt reached an outer face.\nThreshold shift from the blank: −0.45 ± 0.08 V. Single cells scatter by 0.91 V, with quartiles of −1.10, −0.46 and +0.28 V.\nThat is a dipole of −0.17 ± 0.03 D for each added cation, counted positive where the hafnia's side is positive.\nFrom the stack with no layer, the shift would be −0.19 ± 0.08 V. The check against measurements didn't settle which zero is better.\nFormal ionic charges on the same atoms, with no electronic screening, would give −0.37 ± 0.29 V from the blank.\nIn 4 of the cells, HSE06 at fixed atoms moves the shift by −0.02 ± 0.02 V. That isn't included.\nNo measured shift was compared for Ca.\nNo measured shift was compared for Ga.\nCa: effective coordination number 4.8, with Ca–O bonds of 2.35 Å. Of its oxygens, 53% also bind Si and 53% Hf. Its depths have a standard deviation of 2.0 Å.\nGa: effective coordination number 4.0, with Ga–O bonds of 1.86 Å. Of its oxygens, 40% also bind Si and 57% Hf. Its depths have a standard deviation of 1.8 Å.\nAgainst the stack with no layer, Si–O–Si bridges change by −1.8 ± 0.2 a cell, and oxygens on just one Si by +3.9 ± 0.4. Against the blank, whose HfO₂ itself opens about two bridges, they change by +0.2 ± 0.2 and −0.2 ± 0.4.\nThickness added to the stack with no layer: +2.00 ± 0.02 Å. The melt was held 2.05 Å taller, by an assumed 28.2 Å³ for each added cation with its oxygen, so this thickness mostly repeats an input.\nGap of the whole slab: 4.85 ± 0.04 eV, against 5.10 in the blank. It is r²SCAN's mean of 3.82 eV, plus the 1.03 eV that HSE06 adds in 4 of the cells.\nIn r²SCAN the highest filled state lies 95% on O, with 31% in the two unmelted outer layers. In r²SCAN the lowest empty state lies 51% on O, 30% on Hf, 9% on Ga, 6% on Si, with 45% in the two unmelted outer layers. A state's shares are as our DFT code divides it among the atoms, and another division would give other shares.\nEnergy to take in a cation from CaO (space group 225, relaxed in r²SCAN in VASP) and Ga₂O₃ (space group 12, relaxed in r²SCAN in VASP): −0.29 ± 0.03 eV. It includes what the fast quench leaves in the glass.\nr²SCAN's root mean square force on the melted atoms was 0.18 eV/Å before it relaxed them. The largest force left in a cell has a median of 0.10 eV/Å, and is at most 1.59.", "run_times": ["melt and quench of 2 cells with the learned potential PET-MAD, 64 runs (162 atoms): 1,924 to 5,153 s each on 4 vCPUs (AMD EPYC, Intel Xeon).", "r²SCAN relaxation in our DFT code, 127 runs (162 atoms): 104 to 951 s each on 16 vCPUs (AMD EPYC, Intel Xeon).", "HSE06 single point in our DFT code, 4 runs (162 atoms): 453 to 1,264 s each on 16 vCPUs (AMD EPYC, Intel Xeon)."]}